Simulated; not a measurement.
{"formula": "Rb2Zn3(SeO3)4", "space_group": "P2_1/c", "property": "the gap in a hybrid made for molecules, with unscreened exchange at long range", "method": {"name": "a long-range corrected hybrid, starting from the crystal as relaxed in r²SCAN", "program": "dft", "settings": {"hybrid": "LC-wPBE"}, "run_in": "LC-ωPBE", "as_run": ["The DFT code calculated the crystal as relaxed in r²SCAN, with no atom moved, in LC-ωPBE, which has no exact exchange at short range and 100% at long range, on PBE."], "in_general": "CAM-B3LYP (Yanai et al., 2004) and LC-ωPBE (Vydrov and Scuseria, 2006) lack a crystal's screening. Spin–orbit coupling and zero-point motion are left out. Allowing for those, in our tests CAM-B3LYP's gaps were 1 to 3 eV too wide in semiconductors and main-group oxides, and LC-ωPBE's 4 to 5, reaching 5 and 7 with partly filled d shells. CAM-B3LYP was within about 1 eV in alkali halides and alkaline-earth fluorides. The DFT code gives the levels and the moments. Our own scripts find the band edges, taking levels between the k-mesh's points from a like hybrid of shorter range."}, "notes": ["The DFT code calculated the crystal as relaxed in r²SCAN, with no atom moved, in LC-ωPBE, which has no exact exchange at short range and 100% at long range, on PBE."], "values": {"band_gap_by_LC-ωPBE_in_eV": 11.07}, "structure": {"cell": {"a": 14.11, "b": 7.082, "c": 14.855, "beta": 94.82}, "sites": [["Rb", "4e", 0.0032, 0.1271, 0.3352], ["Rb", "4e", 0.4953, 0.6605, 0.1717], ["Zn", "4e", 0.1043, 0.1572, 0.0776], ["Zn", "4e", 0.2591, 0.1081, 0.7727], ["Zn", "4e", 0.3864, 0.118, 0.0799], ["Se", "4e", 0.1193, 0.6083, 0.404], ["Se", "4e", 0.2457, 0.5569, 0.7257], ["Se", "4e", 0.255, 0.0119, 0.5581], ["Se", "4e", 0.3841, 0.6705, 0.4064], ["O", "4e", 0.016, 0.7222, 0.3705], ["O", "4e", 0.0781, 0.0909, 0.9501], ["O", "4e", 0.1432, 0.0788, 0.5779], ["O", "4e", 0.1464, 0.532, 0.3008], ["O", "4e", 0.1752, 0.5602, 0.6268], ["O", "4e", 0.2057, 0.1396, 0.2767], ["O", "4e", 0.3005, 0.2109, 0.5146], ["O", "4e", 0.3104, 0.4956, 0.1647], ["O", "4e", 0.3547, 0.0142, 0.1972], ["O", "4e", 0.3715, 0.0458, 0.8566], ["O", "4e", 0.4067, 0.6196, 0.5176], ["O", "4e", 0.4927, 0.7427, 0.3773]], "relaxed_in": "r²SCAN", "starting_structure": "a measured one from the Crystallography Open Database"}, "notes_on_the_results": {"notes": ["Band gap (LC-ωPBE): 11.07 eV, indirect, from Γ to a point near k = (0.44, 0.32, 0.04). The least direct gap is 11.13 eV, at a point near k = (0.16, 0, −0.04). r²SCAN's own gap is 4.60 eV, and its least direct gap is 4.62 eV. Here k is in the reciprocal axes of the conventional cell."]}, "run_times": {"this_calculation": ["LC-ωPBE single point (84 atoms, 4 k-points): 6.8 min on 32 vCPUs (AMD EPYC).", "The DFT code, double-range-separated hybrid single point with band energies (84 atoms, 4 k-points, bands at 3 k-points): 1.9 h on 32 vCPUs (AMD EPYC).", "Together these used 65 vCPU-hours."]}}